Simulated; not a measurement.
{"formula": "RbAg2(CO3)2", "space_group": "P-1", "property": "Bader charges", "method": {"name": "r²SCAN, with Bader's analysis of the density", "program": "our DFT code", "known_error": "In our tests on over 100 crystals, our DFT code's and VASP's mean charges of an element differed by 0.01 e in the median, and by about 0.3 e at most, in perchlorates, where our DFT code's match a calculation with all the electrons."}, "notes": ["A Bader charge is not an oxidation state: in a salt it's usually smaller, and in an alloy it also counts how the atoms share the space.", "Our own script averages the atoms' charges, and gives any maximum of the density on a bond between two like atoms of a non-metal or metalloid to those atoms.", "Electrons between the atoms, as in an electride, count as an atom's unless the density has a maximum there."], "caution": "The crystal's structure or ground state is in some doubt; see the notes after the results.", "structure": {"cell": {"a": 5.626, "b": 5.856, "c": 6.209, "alpha": 115.72, "beta": 103.32, "gamma": 98.47}, "sites": [["Rb", "1a", 0, 0, 0], ["Ag", "2i", 0.2964, 0.6882, 0.434], ["C", "2i", 0.2621, 0.2721, 0.6881], ["O", "2i", 0.0658, 0.2986, 0.7547], ["O", "2i", 0.3091, 0.3467, 0.5287], ["O", "2i", 0.4175, 0.1699, 0.7738]], "relaxed_in": "r²SCAN", "starting_structure": "a calculated one from the Alexandria database"}, "values": {"mean_charges_e": {"Rb": 0.9, "Ag": 0.84, "C": 2.36, "O": -1.22}, "mean_basin_volumes_Å3": {"Rb": 27.7, "Ag": 20.9, "C": 3.1, "O": 15.7}}, "ground_state": {"method": "r²SCAN", "program": "our DFT code", "energy_above_hull_meV_per_atom": 50, "magnetic_order": "none"}, "notes_on_the_results": {"notes": ["The remaining notes are on the crystal's structure and ground state.", "Started from a learned potential's guess instead, DFT relaxes the crystal into another form, with space group P-1 and 15.00 Å³ per atom, which is 50 meV per atom lower, and which the energy above the hull doesn't count.", "The ground state's Fermi level lies about 0.3 eV below a gap of about 2.5 eV, with 1 hole between them for every 11 atoms.", "By the formula's charges, there are holes on its Ag or its anions, which r²SCAN may spread too far. So the real crystal may have moments or a gap, as most other salts with such holes do in our calculations."]}, "run_times": {"this_property": ["Our DFT code, r²SCAN single point with Bader charges (11 atoms, 560 k-points): 14 s on 16 vCPUs (AMD EPYC)."]}}